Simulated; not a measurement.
{"formula": "InSe", "space_group": "R3m", "property": "a dopant's or impurity's charge states, levels and formation energy", "of": {"defect": "interstitial Ti"}, "series": ["Guests between the atoms in InSe (R3m)", "Ti between the atoms in different crystals"], "results": {"r²SCAN+rVV10": {"method": {"name": "r²SCAN+rVV10 supercell at one k-point, searched from several starting structures in PBEsol, corrected for its size, and set against HSE06's band edges, with the energies of the states that are stable or nearly so from a larger supercell of 128 atoms at four k-points", "program": "VASP 6.6.1 for the supercells and the alignment of the band edges, and our DFT code for the host's permittivities, gap in HSE06 and competing phases, with our own scripts for the search, the relaxations and the size correction", "known_error": "As it's run here, against 10 measured levels of interstitials (all in Si or Ge), this method was 0.08 eV off on average, or 7% of the gap (18% at worst), where guessing mid-gap is 27% off. Any that it didn't find in the gap (2) count as at its edge. That passed our mark. The tests of the method as it's run here weren't blind: the calculation, and our rules for which values count, were refined after results on those cases had been seen, though nothing was fitted to them. Formation energies were checked only for 8 interstitial 3d metals in Si, and were 0.43 eV (16%) from measured ones on average, and mostly too low.", "formation_energies": "They are VASP's, all lowered by 0.10 eV, which is our DFT code's difference from it on single points at a charge of +2, each with its own elements. That is because VASP's PAW files here are lighter."}, "values": {"host_band_gap_in_HSE06_eV": 1.16, "stable_charges": [2, 1, 0], "further_charges_may_be_stable": true, "transition_levels": [{"charges": "+2/+1", "above_valence_band_eV": 1.08, "below_conduction_band_eV": 0.07}, {"charges": "+1/0", "above_valence_band_eV": null, "below_conduction_band_eV": null}], "formation_energy_with_fermi_level_at_valence_band_top_eV": {"+3": 0.77, "+2": 0.43, "+1": 1.51, "0": null}, "formation_energy_with_fermi_level_in_mid_gap_eV": 1.59, "growth_for_these_energies": {"favours_the_defect": "most", "chemical_potentials_from_elements_at_0_K_eV": {"Ti": -1.48}, "in_equilibrium_with": ["elemental In", "solid Ti₂Se₃ from the Materials Project"]}, "unpaired_electrons": {"+2": 2, "+1": 3}}, "bader_charges": {"method": "Bader's partition of r²SCAN+rVV10's density in our DFT code, on VASP's structures and spins, in units of e. They are usually much smaller than formal charges.", "by_the_cell's_charge": {"+2": {"guest": 1.4, "nearest_neighbours": [{"element": "In", "count": 1, "mean_charge": 0.67, "in_the_perfect_crystal": 0.77}, {"element": "Se", "count": 6, "mean_charge": -0.89, "in_the_perfect_crystal": -0.77}]}, "+1": {"guest": 1.23, "nearest_neighbours": [{"element": "In", "count": 1, "mean_charge": 0.66, "in_the_perfect_crystal": 0.77}, {"element": "Se", "count": 6, "mean_charge": -0.89, "in_the_perfect_crystal": -0.77}]}}}, "second_code": {"method": "Our DFT code repeated the stable states in r²SCAN+rVV10 as single points on VASP's structures and spins, with its own PAW files and its own energies of the elements. It then searched each for a lower electronic state, with the spin free and the atoms held. The structures, the band edges, any change in a larger supercell and any hydrogen-like estimate are taken from the first calculation, so those aren't checked.", "levels_above_valence_band": {"(+2/+1)": {"VASP_eV": 1.08, "dft_eV": 1.11, "difference_as_percent_of_the_gap": 2.5}}, "formation_energy_from_the_elements_in_mid_gap": {"VASP_eV": 0.2, "dft_eV": 0.1, "difference_as_percent": -48.5}, "search_by_charge": {"+2": "It found no state more than 0.05 eV lower.", "+1": "It found no state more than 0.05 eV lower."}}}, "HSE06": {"method": {"name": "HSE06 supercell at one k-point, with the atoms relaxed from where r²SCAN+rVV10 left them after a search in PBEsol, and corrected for its size, with r²SCAN+rVV10's changes of energy in a larger supercell of 128 atoms at four k-points", "program": "Our DFT code, after the semilocal runs in VASP 6.6.1, with our own scripts for the search, the relaxations and the size correction", "known_error": "As it's run here, against 9 measured levels of interstitials (all in Si or Ge), this method was 0.13 eV off on average, or 12% of the gap (28% at worst), where guessing mid-gap is 26% off. Any that it didn't find in the gap (2) count as at its edge. That missed our pass mark, since it lacked over a fifth of the levels. It gave no value for 1 more. The tests of the method as it's run here weren't blind: the calculation, and our rules for which values count, were refined after results on those cases had been seen, though nothing was fitted to them."}, "values": {"host_band_gap_eV": 1.14, "stable_charges": null, "transition_levels": [{"charges": "+2/+1", "above_valence_band_eV": null, "below_conduction_band_eV": null}, {"charges": "+1/0", "above_valence_band_eV": null, "below_conduction_band_eV": null}]}}, "DD-RSH-CAM": {"method": {"name": "DD-RSH-CAM supercell at one k-point, with the atoms relaxed from where r²SCAN+rVV10 left them after a search in PBEsol, and corrected for its size, with r²SCAN+rVV10's changes of energy in a larger supercell of 128 atoms at four k-points", "program": "Our DFT code, after the semilocal runs in VASP 6.6.1, with our own scripts for the search, the relaxations and the size correction", "known_error": "As it's run here, against 9 measured levels of interstitials (all in Si or Ge), this method was 0.23 eV off on average, or 20% of the gap (54% at worst), and mostly too high, where guessing mid-gap is 26% off. Any that it didn't find in the gap (2) count as at its edge. That missed our pass mark, since it lacked over a fifth of the levels. It gave no value for 1 more. The tests of the method as it's run here weren't blind: the calculation, and our rules for which values count, were refined after results on those cases had been seen, though nothing was fitted to them."}, "values": {"host_band_gap_eV": 1.45, "stable_charges": null, "transition_levels": [{"charges": "+2/0", "above_valence_band_eV": null, "below_conduction_band_eV": null}]}}}, "agreement": "This defect has settled charges or levels only in r²SCAN+rVV10, so no other functional confirms them.", "formation_energy_from_the_elements_in_mid_gap": {"about": "The guest comes from its element at 0 K, and any atom that it replaces returns to its own, so no compound limits their chemical potentials. The Fermi level is in the middle of HSE06's gap, and each method has its own lowest charge there. The elements have r²SCAN's structures and magnetic orders in each method, but for weak moments and moves worth under 0.05 eV, and any change that r²SCAN found in a larger supercell is added in each. Unless it's noted otherwise, the r²SCAN and rev-vdW-DF2 values are VASP's, shifted by our DFT code's difference from it on single points in r²SCAN. The HSE06 value comes from the same code and supercells as its levels, with no dispersion forces. The rev-vdW-DF2 value comes from single points in VASP on r²SCAN's structures and spins, at each charge within 0.5 eV of the lowest in r²SCAN. HSE06's and rev-vdW-DF2's formation energies haven't been checked against measurements.", "r²SCAN+rVV10": {"program": "VASP, shifted towards our DFT code", "charge": 2, "energy_eV": 0.1}, "HSE06": {"no_value": "It isn't settled in this method."}, "rev-vdW-DF2": {"program": "VASP, shifted towards our DFT code", "charge": 2, "energy_eV": 0.59}, "agreement": {"on_the_sign": "too near zero to tell", "spread_eV": 0.49, "spread_as_percent_of_the_mean_size": 142}}, "explaining_quantities": {"about": "These are for the first supercell, and the charges that came out stable, except those whose energy is only an estimate. Each functional relaxes from the last one's structure, and stops once it's predicted to gain under 8 meV more (16 in r²SCAN, after its first step), so distances may be a few hundredths of an Å off its own minimum, or still the last one's. One k-point can split bonds that should be equal, by as much as 6% for a soft centre in a narrow gap, and so a splitting of that size doesn't show a real distortion. A guest's move off its site may be false too. Orbitals are Kohn–Sham ones at the supercell's one k-point, which misses the band edges, and count from that functional's own valence-band top with no correction for the cell's charge, so they aren't transition levels. The nearest atoms needn't all be bonded.", "host_band_edges_on_r²SCAN+rVV10's_structure_with_the_mean_potentials_aligned": {"r²SCAN+rVV10": {"valence_band_top_eV": 0.0, "conduction_band_bottom_eV": 0.79}, "HSE06": {"valence_band_top_eV": -0.2, "conduction_band_bottom_eV": 0.96}}, "host_static_permittivity_in_r²SCAN_principal_values": [7.6, 10.7, 10.7], "r²SCAN+rVV10": {"moments_and_shares": "within VASP's atomic spheres", "by_charge": {"+2": {"nearest_atoms_Å": {"Se": [2.71, 2.72, 2.73, 2.76, 2.77, 2.81], "In": [3.19]}, "largest_move_of_a_host_atom_Å": 0.41, "the_cell's_moment_μB": 2, "moment_on_the_guest_μB": 1.59, "highest_filled_orbital": {"eV": 0.29, "percent_on_the_guest": 85}, "lowest_empty_orbital": {"eV": 1.32, "percent_on_the_guest": 73}}, "+1": {"nearest_atoms_Å": {"Se": [2.67, 2.7, 2.71, 2.73, 2.77, 2.81], "In": [3.09]}, "largest_move_of_a_host_atom_Å": 0.37, "the_cell's_moment_μB": 3, "moment_on_the_guest_μB": 1.83, "highest_filled_orbital": {"eV": 1.15, "percent_on_the_guest": 74}, "lowest_empty_orbital": {"eV": 1.49, "percent_on_the_guest": 16}}}}, "HSE06": {"moments_and_shares": "Hirshfeld's and Voronoi's, in our DFT code", "by_charge": {"+2": {"is_settled": false, "nearest_atoms_Å": {"Se": [2.74, 2.75, 2.75, 2.78, 2.78, 2.81], "In": [3.2]}, "largest_move_of_a_host_atom_Å": 0.42, "the_cell's_moment_μB": 2, "moment_on_the_guest_μB": 1.72, "highest_filled_orbital": {"eV": -0.23, "percent_on_the_guest": 9}, "lowest_empty_orbital": {"eV": 1.87, "percent_on_the_guest": 7}}}}, "DD-RSH-CAM": {"moments_and_shares": "Hirshfeld's and Voronoi's, in our DFT code", "by_charge": {"+2": {"is_settled": false, "nearest_atoms_Å": {"Se": [2.75, 2.76, 2.77, 2.79, 2.79, 2.82], "In": [3.21]}, "largest_move_of_a_host_atom_Å": 0.42, "the_cell's_moment_μB": 2, "moment_on_the_guest_μB": 1.77, "highest_filled_orbital": {"eV": -0.27, "percent_on_the_guest": 0}, "lowest_empty_orbital": {"eV": 2.17, "percent_on_the_guest": 6}}, "0": {"is_settled": false, "nearest_atoms_Å": {"Se": [2.66, 2.74, 2.76, 2.8, 2.82, 2.9]}, "largest_move_of_a_host_atom_Å": 1.47, "the_cell's_moment_μB": 2, "moment_on_the_guest_μB": 1.76, "highest_filled_orbital": {"eV": 0.59, "percent_on_the_guest": 4}, "lowest_empty_orbital": {"eV": 2.22, "percent_on_the_guest": 2}}}}}, "structure": {"host": {"relaxed_in": "r²SCAN+rVV10", "relaxed_by": "our DFT code", "cell": {"a": 4.019, "c": 25.252}, "sites": [["In", "3a", 0, 0, 0], ["In", "3a", 0, 0, 0.1103], ["Se", "3a", 0, 0, 0.2832], ["Se", "3a", 0, 0, 0.4938]], "starting_structure": "a calculated one from the Materials Project"}, "defect_in_r²SCAN+rVV10": {"supercell_vectors_Å": [[-8.038, 2.32, -8.417], [-2.01, -8.122, -8.417], [-10.048, 1.16, 8.417]], "the_16_nearest_atoms_from_the_guest_by_charge_Å": {"+2": [["Se", -0.03, 2.18, 1.61], ["Se", 1.88, -1.12, 1.62], ["Se", -1.9, -1.12, 1.61], ["Se", 1.92, 1.09, -1.65], ["Se", -1.94, 1.09, -1.64], ["Se", 0.01, -2.29, -1.63], ["In", -0.02, -0.02, 3.19], ["In", -0.02, 2.35, -2.99], ["In", -2.05, -1.23, -2.97], ["In", 2.05, -1.22, -2.99], ["Se", 0.0, 4.58, -1.59], ["Se", 4.03, 2.3, 1.51], ["In", 2.05, 3.46, 2.77], ["Se", 3.99, -2.34, -1.59], ["Se", -4.07, 2.3, 1.48], ["In", -2.1, 3.47, 2.77]], "+1": [["Se", -0.02, 2.19, 1.53], ["Se", 1.91, -1.16, 1.52], ["Se", -1.9, -1.14, 1.56], ["Se", -1.87, 1.01, -1.72], ["Se", 1.93, 1.04, -1.71], ["Se", 0.06, -2.29, -1.63], ["In", 0.02, -0.02, 3.09], ["In", 0.01, 2.3, -3.08], ["In", -1.99, -1.3, -3.02], ["In", 2.05, -1.26, -3.06], ["In", 2.06, 3.41, 2.73], ["Se", 0.0, 4.54, -1.67], ["In", 4.02, -0.01, 2.72], ["In", -2.08, 3.43, 2.76], ["Se", -4.05, 2.28, 1.45], ["Se", 4.06, 2.28, 1.43]]}}}, "notes": {"on all the methods": ["Charges from +4 to −4 were calculated, in a supercell of 48 atoms whose images lie 11.9 Å apart. There, at one mean-value k-point, away from Γ, VASP relaxed 126 defect structures with PBEsol, and then, with r²SCAN+rVV10, the best at each charge that the defect held. A relaxation stops, often at its first step in the second functional, once it is predicted to gain under 4 meV more in the first or 8 meV in the second (16 after its first step), and that gain is counted. One that runs out of steps may have up to 50 meV left. The size correction (after Kumagai and Oba) uses a static permittivity of 7.6 to 10.7 by axis. Of the structures in PBEsol, 60 began from random places, at charges of +3, +2, +1, 0 and −1, and one of these came to no usable end. Where PBEsol left other forms near the best there, the lowest few were relaxed in r²SCAN+rVV10 too. Last, five in PBEsol began from the best structure of a nearby charge. That stage, with its finds carried to nearby charges, lowered the first supercell's own state by 0.34 eV at 0.", "Only its likeliest places and some random ones were calculated, so a lower one may have been missed.", "A guest that takes a host atom's site, and leaves that atom between the others, can count as this defect too, but the search often misses such forms. The values aren't compared with those of the two as separate defects, which may cost less.", "Only the nearest neighbours are listed, so longer bonds may be left out.", "Every value leaves out spin–orbit coupling, which in r²SCAN+rVV10 narrows the host's gap by 0.02 eV (3%).", "The host was relaxed with its symmetry kept. On a coarser k-mesh that both codes took, VASP's gap with the supercell's PAW files differs from our DFT code's in HSE06 by −0.017 eV (−1.5%), and in DD-RSH-CAM by −0.008 eV (−0.5%).", "DD-RSH-CAM's share of exact exchange comes from the electronic permittivity in r²SCAN, and wasn't made self-consistent. Fitted to the screening in the random-phase approximation on r²SCAN's bands, its inverse range is 1.18 Å⁻¹.", "The search can still miss a lower structure. In 91 settled defects of a random sample, twelve further random starting structures at each charge that they held lowered the least energy at some Fermi level by over 0.1 eV in 11, in r²SCAN's first supercell. The median of those falls was 0.4 eV (17% of the gap), and the largest 1.9 eV. Counting unstable charges too, 27 of 424 states fell by over 0.1 eV. This record's values include no such further random structures.", "At a charge of 0, the stage with random starts replaced the search's earlier state, for a gain of under 0.5 eV. That earlier state didn't go on to any larger supercell or hybrid, where it could be the lower. ", "To scale any error here, 0.1 eV is 8.7% of this crystal's gap in HSE06. The tests and other runs of ours that the methods' notes cite mostly used earlier builds of the programs."], "on r²SCAN+rVV10": ["Aligned by the mean electrostatic potential, HSE06's valence-band top lies 0.20 eV below r²SCAN+rVV10's, and its conduction-band bottom 0.17 eV above r²SCAN+rVV10's, whose gap is 0.79 eV with the supercell's settings. Unless it is said below, a deep level stays put while those edges move, so its depth changes by that edge's shift.", "With r²SCAN+rVV10, VASP also relaxed the states that are stable or nearly so in a larger supercell, of 128 atoms whose images lie 16.1 Å apart, and corrected them likewise. That changed their energies by −0.03 eV at +2, +0.01 eV at +1 and +0.31 eV at 0. In that cell they and the perfect crystal were last relaxed with four k-points in place of one, which by itself changed their energies by up to 0.01 eV. The results include those changes, while the structures are the first cell's. Any other charge takes the change of the nearest one that was repeated. Counting from the valence-band top, the first cell alone gave (+2/0) at 1.02 eV.", "The level (+1/0) isn't given: a further electron may well be held like the one before it, but this method can't show how deeply. It isn't known whether the defect can turn negative.", "At a charge of +2, with two unpaired electrons and 91% of the atoms' spin on one Ti, it has 6 Se at 2.71 to 2.81 Å and 1 In at 3.19 Å. At a charge of +1, with three unpaired electrons and 82% of the atoms' spin on one Ti, it has 6 Se at 2.67 to 2.81 Å and 1 In at 3.09 Å.", "From its element at 0 K, whatever else that would form, it costs 1.48 eV less.", "Where Ti has a partly filled d or f shell, its levels are less sure, since r²SCAN misplaces such a shell.", "These further numbers aren't settled. By r²SCAN+rVV10's own states, at +4, +3, +2, +1, 0, −1, −2, −3 and −4, (+1/0) lies 0.14 eV inside the conduction band.", "These numbers aren't settled, and are only for information. With the Fermi level at the valence-band top, the formation energy came out at 2.65 eV or less at a charge of 0. A bound isn't a run's energy, but that of the next charge with a weakly bound carrier added.", "With the Fermi level at the valence-band top, the formation energy is 1.75 eV at a charge of +4, 4.42 eV at −1, 6.23 eV at −2, 8.09 eV at −3 and 10.47 eV at −4. By these runs those charges are never stable, and in a larger cell the defect may not keep them.", "The size correction reaches 1.7 eV in the first supercell, so the energy at a charge of +3 is less sure.", "The chemical potentials rest on energies at 0 K in r²SCAN+rVV10, by our DFT code, of the elements, the host and any competing phases, each relaxed within its symmetry and searched for lower magnetic states in small cells. Those phases were picked from lists of known and predicted crystals by earlier calculations and learned potentials' estimates, so one may have been missed. Unmeasured cells that seem to be only the host with a little of the guest weren't counted.", "The potentials depend on a compound of which our lists have no measured structure. If it isn't really so stable, the defect would usually cost less."], "on HSE06": ["Our DFT code then relaxed the perfect cell and ten of the defect's structures in HSE06, on the same lattice but without dispersion forces. The perfect cell's atoms moved by up to 0.02 Å, which gained 0.04 eV, and the defect's structures were given the same moves beforehand. The valence-band top and the gap of 1.15 eV are HSE06's by our DFT code for the crystal's own cell, whose atoms were relaxed likewise, but on a k-mesh and with its symmetry kept. That narrowed the gap by 0.01 eV.", "At each structure's end our DFT code searched for a lower electronic state, with the net spin free. The atoms were held in that search, so it can miss a state that is lower only once they have moved. At a charge of +4 it found a state 0.08 eV lower, with a net moment of 0.0 μB, which isn't counted, since a carrier is in a band or a wide orbital there, which gains too much by exchange with itself in so small a cell.", "With r²SCAN+rVV10, VASP also relaxed the states that are stable or nearly so in a larger supercell, of 128 atoms whose images lie 16.1 Å apart, and corrected them likewise. That changed their energies by −0.03 eV at +2, +0.01 eV at +1 and +0.31 eV at 0. In that cell they and the perfect crystal were last relaxed with four k-points in place of one, which by itself changed their energies by up to 0.01 eV. HSE06 wasn't run in that cell, and its energies at those charges are given the same changes. Any other charge takes the change of the nearest one that was repeated.", "As the Fermi level rises through the gap, the defect's charge seems to go from +2 to +1, then 0. (+2/+1) isn't settled: at a charge of +1, a further electron may well be held like the one before it, but this method can't show by how much. (+1/0) isn't settled: at a charge of +1, a further electron may well be held like the one before it, but this method can't show by how much. It isn't known whether the defect can turn negative.", "Counting from the valence-band top, the study from r²SCAN+rVV10's energies, in HSE06's gap of 1.16 eV on r²SCAN's structure, has (+2/+1) at 1.08 eV; (+1/0) not settled.", "At a charge of +2, with two unpaired electrons and 86% of the atoms' spin on one Ti, it has 6 Se at 2.74 to 2.81 Å and 1 In at 3.20 Å.", "The defect's own relaxation in HSE06 gained 0.03 eV at +4, 0.01 eV at +3, 0.01 eV at +2, 0.09 eV at +1, 0.02 eV at 0, 0.04 eV at −1, 0.04 eV at −2, 0.06 eV at −3 and 0.05 eV at −4.", "Where Ti has a partly filled d or f shell, its levels are less sure, since its starting structures and spins come from semilocal functionals, and a hybrid too can misplace such a shell.", "These further numbers aren't settled. By HSE06's own states, at +4, +3, +2, +1, 0, −1, −2, −3 and −4, (+1/0) lies 0.12 eV inside the conduction band, and (+2/+1) lies 0.12 eV inside the conduction band."], "on DD-RSH-CAM": ["Our DFT code then relaxed the perfect cell and eleven of the defect's structures in DD-RSH-CAM, on the same lattice but without dispersion forces. The perfect cell's atoms moved by up to 0.01 Å, which gained 0.04 eV, and the defect's structures were given the same moves beforehand. The valence-band top and the gap of 1.45 eV are DD-RSH-CAM's by our DFT code for the crystal's own cell, whose atoms were relaxed likewise, but on a k-mesh and with its symmetry kept. That narrowed the gap by 0.03 eV. DD-RSH-CAM's share of exact exchange falls from 100% at short range to 14% at long range, which is the inverse of the crystal's electronic permittivity, and is half way between at 0.4 Å.", "A carrier that is widely spread in r²SCAN isn't shown to be localised in the hybrid. Such an electron's level is less sure, and for interstitial 3d metals in Si has come out too shallow. The levels beside a charge of 0 aren't settled.", "At each structure's end our DFT code searched for a lower electronic state, with the net spin free. The atoms were held in that search, so it can miss a state that is lower only once they have moved. At a charge of +4 it found a state 0.39 eV lower, with a net moment of 0.0 μB, which isn't counted, since a carrier is in a band or a wide orbital there, which gains too much by exchange with itself in so small a cell.", "With r²SCAN+rVV10, VASP also relaxed the states that are stable or nearly so in a larger supercell, of 128 atoms whose images lie 16.1 Å apart, and corrected them likewise. That changed their energies by −0.03 eV at +2, +0.01 eV at +1 and +0.31 eV at 0. In that cell they and the perfect crystal were last relaxed with four k-points in place of one, which by itself changed their energies by up to 0.01 eV. DD-RSH-CAM wasn't run in that cell, and its energies at those charges are given the same changes. Any other charge takes the change of the nearest one that was repeated.", "As the Fermi level rises through the gap, the defect's charge seems to go from +2 to 0. (+2/0) isn't settled, and came out 1.40 eV above the valence-band top and 0.04 eV below the conduction-band bottom. It takes more than one electron at once, but there the charge +1 lies 0.03 eV higher, so near that a negative U isn't shown. No negative state was found to be stable in the gap.", "Counting from the valence-band top, the study from r²SCAN+rVV10's energies, in HSE06's gap of 1.2 eV, has (+2/+1) at 1.08 eV; (+1/0) not settled. That puts (+2/+1) 0.07 eV below HSE06's conduction-band bottom.", "At a charge of +2, with two unpaired electrons and 88% of the atoms' spin on one Ti, it has 6 Se at 2.75 to 2.82 Å and 1 In at 3.21 Å. At a charge of 0, with two unpaired electrons and 88% of the atoms' spin on one Ti, it has 6 Se at 2.66 to 2.90 Å, and one In atom has moved 1.5 Å away from it.", "The defect's own relaxation in DD-RSH-CAM gained 0.04 eV at +4, 0.01 eV at +3, 0.02 eV at +2, 0.14 eV at +1, 0.04 eV at 0, 0.07 eV at −1, 0.25 eV at −2 and 0.07 eV at −3.", "Where Ti has a partly filled d or f shell, its levels are less sure, since its starting structures and spins come from semilocal functionals, and a hybrid too can misplace such a shell.", "These further numbers aren't settled. A state at a charge of −4 isn't counted, since our DFT code's search led to an electronic state 0.74 eV lower, for which there is no sound result. If it is counted, then by DD-RSH-CAM's own states, at +4, +3, +2, +1, 0, −1, −2, −3 and −4, the uncounted state at a charge of −4 misses being stable by 3.82 eV."]}, "run_times": ["HSE06 single point, with a search for lower states, in our DFT code (48 atoms): 267 s on 8 vCPUs (AMD EPYC).", "HSE06 relaxation, with a search for lower states, in our DFT code, 11 runs (48 to 49 atoms): 205 to 5,400 s each on 8 vCPUs (AMD EPYC, Intel Xeon).", "HSE06 band edges of the host in our DFT code, 2 runs (4 atoms): 10 to 22 s each on 16 vCPUs (Intel Xeon).", "HSE06 relaxation of the host's own cell in our DFT code (4 atoms): 19 s on 8 vCPUs (Intel Xeon).", "DD-RSH-CAM single point, with a search for lower states, in our DFT code (48 atoms): 347 s on 8 vCPUs (AMD EPYC).", "DD-RSH-CAM relaxation, with a search for lower states, in our DFT code, 13 runs (48 to 49 atoms): 335 to 8,862 s each on 8 vCPUs (AMD EPYC, Intel Xeon).", "DD-RSH-CAM band edges of the host in our DFT code, 2 runs (4 atoms): 13 to 27 s each on 16 vCPUs (Intel Xeon).", "DD-RSH-CAM relaxation of the host's own cell in our DFT code (4 atoms): 23 s on 8 vCPUs (Intel Xeon).", "HSE06 single point of a reference in our DFT code (2 atoms): 21 s on 8 vCPUs (AMD EPYC).", "r²SCAN+rVV10 single point, with a search for lower states, in our DFT code, 3 runs (48 to 49 atoms): 53 to 144 s each on 8 vCPUs (AMD EPYC, Intel Xeon).", "r²SCAN+rVV10 single point of a reference in our DFT code (2 atoms): 7 s on 8 vCPUs (AMD EPYC)."]}